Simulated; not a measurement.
{"formula": "Ba3Ir(CN)3", "space_group": "P6_3/m", "property": "electric field gradients and quadrupole couplings", "method": {"name": "r²SCAN", "program": "dft", "known_error": "These runs use's own PAW data, which differ from the ground state's."}, "notes": ["The gradients are for atoms at rest. Vzz is the tensor's principal value of largest size. A coupling is the size of eQVzz/h, for the isotope's tabulated quadrupole moment Q (Stone, IAEA, INDC(NDS)-0833, 2021).", "Spin–orbit coupling is left out, which can move the gradients at and beside Ir. In our tests it moved some heavy elements' by next to nothing, and Bi's in Bi₂Se₃ by over half."], "caution": "Some of these results are doubtful; see the notes after them.", "structure": {"cell": {"a": 9.267, "c": 5.794}, "sites": [["Ba", "6h", 0.3757, 0.0716, 0.25], ["Ir", "2c", "1/3", "2/3", 0.25], ["C", "6h", 0.1477, 0.6994, 0.25], ["N", "6h", 0.0303, 0.7261, 0.25]], "relaxed_in": "r²SCAN", "starting_structure": "a calculated one from the Materials Project"}, "values": {"sites": {"Ba": {"Vzz_1e21_V_per_m2": 10.1, "asymmetry": 0.38, "isotope": "137Ba", "quadrupole_coupling_size_MHz": 57.7, "highest_NQR_line_MHz": 29.5}, "Ir": {"Vzz_1e21_V_per_m2": 34.4, "asymmetry": 0.0, "Vzz_axis": "along c", "isotope": "191Ir", "quadrupole_coupling_size_MHz": 679, "highest_NQR_line_MHz": 339}, "C": {"Vzz_1e21_V_per_m2": -5.25, "asymmetry": 0.14}, "N": {"Vzz_1e21_V_per_m2": -3.54, "asymmetry": 0.84, "isotope": "14N", "quadrupole_coupling_size_MHz": 1.75, "highest_NQR_line_MHz": 1.68}}}, "ground_state": {"method": "r²SCAN", "program": "dft", "energy_above_hull_meV_per_atom": 0, "magnetic_order": "none"}, "notes_on_the_results": {"notes": ["By Löwdin's projections in the DFT code, Ir's d orbitals hold 7.66 electrons, and dxy + dx²−y² − (dxz + dyz)/2 − dz² is −0.41, with z along the axis of Vzz. These counts move charge from anions to cations, so they compare only between sites with like neighbours, and to about 0.03 electron. A positive imbalance makes Vzz more positive, but uneven p orbitals, which aren't counted, often outweigh it.", "The gradient at Ir is less sure than the known error says.", "Where the asymmetry is near 1, Vzz's sign and axis say little.", "The remaining notes are on the crystal's structure and ground state.", "At its size, the gap in r²SCAN is typically 20 to 40% too narrow, by our tests, and can be under half the real one."]}, "run_times": {"this_property": ["r²SCAN single point with electric field gradients (20 atoms, 112 k-points): 41 s on 4 vCPUs (Intel Xeon).", "r²SCAN single point (20 atoms, 112 k-points): 30 s on 4 vCPUs (AMD EPYC).", "Together these used 4.7 vCPU-minutes."]}}